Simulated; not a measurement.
{"material": "amorphous In₁₉Sb₁₉Ge₁₃Se₄₉", "nominal_atomic_percent": {"Ge": 13.0, "In": 19.0, "Sb": 19.0, "Se": 49.0}, "how_its_cells_were_made": "A learned potential (a NEP) cooled 6 melts of about 100 atoms (starting temperature 1200 K) at 0.7 to 2.1 K/ps, under 0.3 GPa, and another, PET-MAD, annealed them. VASP, in r²SCAN+rVV10 without spin, then relaxed each glass's atoms and volume at 0 K. The melts were cooled under a load, which was chosen to bring six trial glasses near their measured densities. So fast a quench leaves more disorder than a real glass has, and the composition may really crystallise or unmix.", "cell": "Number 6 of 6. One cell's values scatter about the glass's.", "atoms_in_the_cell": {"Ge": 13, "In": 19, "Sb": 19, "Se": 49}, "structure": {"method": "A learned potential's quench, last relaxed in r²SCAN+rVV10 by our DFT code.", "cubic_cell_side_angstrom": 14.204, "positions_angstrom": {"Ge": [[7.08, 1.56, 7.88], [7.64, 12.3, 9.94], [1.93, 13.08, 6.75], [1.41, 1.03, 5.47], [5.11, 12.38, 12.35], [3.97, 5.51, 11.05], [1.86, 11.77, 11.96], [1.51, 8.85, 1.54], [1.25, 2.89, 0.73], [11.52, 6.69, 4.86], [8.65, 5.09, 7.8], [0.18, 13.94, 2.64], [9.13, 10.45, 1.84]], "In": [[8.84, 12.98, 13.13], [1.28, 7.27, 9.28], [4.36, 13.58, 4.02], [12.39, 2.54, 3.43], [4.57, 6.81, 3.76], [10.32, 5.4, 11.44], [8.17, 6.3, 14.18], [0.91, 5.8, 2.96], [0.19, 10.52, 10.29], [11.01, 1.62, 6.66], [7.45, 9.11, 4.98], [8.54, 3.82, 3.43], [3.91, 2.22, 7.4], [5.96, 12.97, 1.7], [3.98, 10.06, 5.06], [6.49, 6.04, 11.02], [1.29, 6.19, 13.07], [8.06, 9.06, 11.45], [10.38, 11.54, 5.24]], "Sb": [[12.55, 11.4, 13.57], [11.51, 1.67, 10.74], [12.99, 2.85, 8.49], [4.99, 7.8, 7.62], [0.18, 4.36, 11.03], [11.64, 8.31, 8.69], [7.59, 13.12, 7.31], [1.62, 2.23, 12.23], [5.91, 1.91, 13.8], [6.59, 1.75, 3.68], [11.15, 6.95, 2.09], [0.8, 12.81, 0.0], [1.67, 3.56, 6.34], [4.81, 3.24, 1.94], [13.97, 0.24, 11.18], [11.85, 10.08, 1.86], [13.71, 7.17, 7.01], [0.31, 9.93, 6.65], [2.83, 11.17, 1.29]], "Se": [[11.18, 13.57, 13.99], [2.4, 1.08, 3.23], [13.21, 4.68, 4.58], [5.45, 2.17, 9.49], [0.18, 8.58, 13.82], [4.35, 13.79, 6.73], [5.53, 9.31, 3.1], [9.85, 9.11, 5.99], [7.69, 7.54, 9.27], [7.43, 0.02, 11.33], [3.33, 13.18, 10.76], [8.7, 8.05, 2.32], [6.31, 7.79, 13.08], [9.59, 11.19, 10.86], [13.24, 8.17, 10.79], [2.93, 7.8, 5.78], [8.25, 11.74, 3.69], [14.01, 4.96, 0.75], [10.1, 1.59, 4.13], [2.87, 4.46, 4.17], [2.27, 11.82, 4.43], [12.72, 11.01, 8.29], [13.34, 0.49, 4.96], [10.95, 5.48, 8.9], [5.8, 10.23, 6.96], [13.32, 1.54, 1.23], [6.34, 5.38, 2.2], [0.55, 0.87, 8.74], [4.09, 0.14, 0.17], [9.94, 4.69, 1.34], [3.57, 4.53, 13.17], [3.55, 10.36, 13.1], [7.8, 0.63, 0.98], [2.94, 7.65, 11.39], [3.07, 7.05, 1.45], [12.42, 11.82, 3.65], [0.23, 8.32, 3.48], [7.41, 11.07, 0.18], [8.04, 4.3, 12.19], [5.97, 10.69, 10.49], [2.17, 9.85, 8.51], [9.12, 2.59, 8.44], [2.57, 4.75, 9.3], [10.21, 13.22, 7.28], [9.61, 5.23, 5.41], [12.04, 3.63, 12.43], [10.13, 7.65, 12.77], [6.18, 2.96, 6.06], [6.45, 6.65, 5.81]]}}, "density": {"method": "The volume that VASP's r²SCAN+rVV10 gave after the learned potential's quench.", "known_error": "It was about 4% under the measured density in 32 chalcogenide glasses and films.", "g_per_cm3": 5.39}, "thermal_conductivity": {"method": "Calculated by the harmonic theory of Allen and Feldman, in r²SCAN+rVV10 without spin, by our plane-wave PAW DFT code. That relaxed the cell's atoms again at its volume, to 0.003 eV/Å, and found its force constants by perturbation theory, at 300 eV and Γ. They were interpolated to 4×4×4 wavevectors, with the long-ranged forces of the Born charges. A mode's diffusivity sums its couplings to the others by the heat flux, and we gave that sum's delta function a Gaussian's standard deviation of 0.39 meV, which is four spacings of the lower half of the modes. The modes have Bose–Einstein statistics, and the structure is frozen at every temperature. Anharmonicity, the long free paths of sound waves, any electrons' heat and a film's interfaces are left out.", "known_error": "It usually reads low, and it failed its check on changes. For about 35 chalcogenide glasses and films at room temperature, it gave a median of about 0.75 of the measured value, and 0.6 to 1.15 for eight in ten. Most bulk selenides read about 0.7, as did Ge₂Sb₂Te₅, the best-measured film, while one laboratory's films and two Te-rich glasses mostly read high. It followed the changes among bulk Ge–Ga–Se glasses, but among like tellurides it did worse than assuming none. Other temperatures are unchecked, and many such glasses soften or crystallise below 600 K.", "at_300_k_w_per_m_k": 0.172, "along_x_y_and_z_at_300_k_w_per_m_k": [0.178, 0.16, 0.177], "by_temperature_w_per_m_k": {"100 K": 0.154, "150 K": 0.164, "200 K": 0.169, "250 K": 0.171, "300 K": 0.172, "400 K": 0.173, "500 K": 0.173, "600 K": 0.174}}, "dielectric_response": {"method": "Perturbation theory in r²SCAN+rVV10 by our DFT code, on one shifted k-point, with the ions' part from the harmonic modes at Γ. One soft mode can dominate that part in a cell.", "known_error": "These weren't checked against measurements, and defect levels in a quenched cell's gap can inflate them. In 99 chalcogenide cells the electronic constant was a median 6% above that of a method in VASP, and the static one 9%. In this cell, the program warned that the k-points may be too few for this response.", "electronic_dielectric_constant": 12.5, "static_dielectric_constant": 25.5, "mean_born_charges_e": {"Ge": 2.21, "In": 3.12, "Sb": 1.22, "Se": -2.27}}, "notes_on_the_results": {"remarks": ["3 of the 6 melts showed Bragg peaks at first, and ended amorphous only when cooled again, faster."]}, "run_times": ["r²SCAN+rVV10 relaxation, perturbation theory with a field and Allen–Feldman sums in our DFT code (100 atoms): 1,108 s on 16 vCPUs (AMD EPYC)."]}